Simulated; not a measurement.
{"formula": "TaCo2B3", "space_group": "Pnma", "property": "orbital make-up of the electronic states", "method": {"name": "r²SCAN, with Löwdin's projections of the states", "program": "our DFT code", "known_error": "In our tests on 61 crystals, our DFT code and VASP agreed within 0.05 eV on a centre and 1 point on a share nine times in ten, but another choice of orbitals often changes a share by 10 to 60% of itself, and typically moves a centre by 0.1 eV, or by 0.3 for an early metal's d and 0.7 for a metal's p."}, "notes": ["Our DFT code projects the states on free atoms' orbitals, made orthogonal by Löwdin's method, and our own script averages over energy, so counts and shares are approximate.", "A shell's centre is the mean energy of the middle 80% of its filled states, over all its element's atoms, and its marks are the means around their 10% and 90% points. Its count includes its share of the bonds, so a formally empty shell has one too.", "Energies are from the Fermi level, and states are counted down to −12 eV, or −17 for Ta 5d and B 2p. A shell may have gaps between its marks, so its centre is a mean and needn't be a level. Weight in a distant band can pull a mark far out, and the centre too.", "Densities of states are of both spins, and are converged to about 5%, except beside narrow peaks and in dips. Those at the Fermi level are averaged over about 0.1 eV, so beside a steep edge they take in its tail.", "The rest of the states lies in shells that aren't named, such as most elements' outer s, or in no orbital, as between the atoms. Most metals' empty p shells aren't projected on, so their neighbours' counts and shares take in part of that weight.", "These states are calculated without spin–orbit coupling, which would split Ta 5d.", "The remaining notes are on the crystal's structure and ground state.", "r²SCAN puts the magnetic metals Cr, Fe and Co too low in energy beside many of their compounds, so one that has been made can seem unstable, most of all where that element is among its competing phases.", "r²SCAN can give a metal moments that are too large, or that the real one lacks, and can choose the wrong order."], "structure": {"cell": {"a": 5.345, "b": 3.242, "c": 12.245}, "sites": [["Ta", "4c", 0.0415, 0.25, 0.1846], ["Co", "4c", 0.0161, 0.25, 0.4108], ["Co", "4c", 0.1493, 0.25, 0.9658], ["B", "4c", 0.1258, 0.25, 0.6896], ["B", "4c", 0.2634, 0.25, 0.5544], ["B", "4c", 0.2979, 0.25, 0.815]], "relaxed_in": "r²SCAN", "starting_structure": "a calculated one from the Materials Cloud three-dimensional crystals database, as copied in the data set Massive Atomic Diversity"}, "values": {"filled_shells": {"Ta 5d": {"electrons_per_atom": 3.9, "centre_eV": -4.25, "lower_mark_eV": -9.4, "upper_mark_eV": -0.9}, "Co 3d": {"electrons_per_atom": 7.8, "centre_eV": -2.5, "lower_mark_eV": -5.1, "upper_mark_eV": -0.7}, "B 2p": {"electrons_per_atom": 2.6, "centre_eV": -5.39, "lower_mark_eV": -9.8, "upper_mark_eV": -2.2}}, "states_at_the_fermi_level_per_eV_per_atom": 0.35, "mean_states_per_eV_per_atom_in_ranges_from_the_fermi_level": {"−1.5 to 0 eV": 0.69, "−0.3 to 0 eV": 0.34, "0 to 0.3 eV": 0.34, "0 to 1.5 eV": 0.36}, "shares_at_the_fermi_level_percent": {"Co 3d": 65, "Ta 5d": 19, "B 2p": 12, "the rest": 4}, "states_at_the_fermi_level_per_eV_per_atom_of_its_element": {"Ta 5d": 0.4, "Co 3d": 0.68, "B 2p": 0.085}}, "ground_state": {"method": "r²SCAN", "program": "our DFT code", "energy_above_hull_meV_per_atom": 12, "magnetic_order": "ferromagnetic"}, "notes_on_the_results": {"notes": ["Within 1.5 eV of the Fermi level the density of states, per eV and atom and averaged over about 0.1 eV, is highest (0.95) at −0.95 eV. Within 1.5 eV of the Fermi level it is lowest (0.23) at +1.25 eV."]}, "run_times": {"this_property": ["Our DFT code, r²SCAN single point with density of states (24 atoms, 231 k-points, 1,440-point k-mesh for the density of states, spin-polarised): 1.8 min on 16 vCPUs (AMD EPYC)."]}}